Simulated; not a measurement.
{"formula": "LaPd4B", "space_group": "P6/mmm", "property": "Bader charges", "method": {"name": "r²SCAN, with Bader's analysis of the density", "program": "our DFT code", "known_error": "In our tests on over 100 crystals, our DFT code's and VASP's mean charges of an element differed by 0.01 e in the median, and by about 0.3 e at most, in perchlorates, where our DFT code's match a calculation with all the electrons."}, "notes": ["Sites are numbered by element in the order of the structure's list, and are given only where an element's atoms differ by 0.05 e or more.", "A Bader charge is not an oxidation state: in a salt it's usually smaller, and in an alloy it also counts how the atoms share the space.", "Our own script averages the atoms' charges, and gives any maximum of the density on a bond between two like atoms of a non-metal or metalloid to those atoms.", "Electrons between the atoms, as in an electride, count as an atom's unless the density has a maximum there."], "structure": {"cell": {"a": 5.479, "c": 7.64}, "sites": [["La", "1a", 0, 0, 0], ["La", "1b", 0, 0, 0.5], ["Pd", "2c", "1/3", "2/3", 0], ["Pd", "6i", 0.5, 0, 0.3034], ["B", "2d", "1/3", "2/3", 0.5]], "relaxed_in": "r²SCAN", "starting_structure": "a calculated one, made by putting other elements into a structure from the Materials Project or the Crystallography Open Database and relaxing it with the learned potential PET-OMat"}, "values": {"mean_charges_e": {"La": 1.63, "Pd": -0.43, "B": 0.07}, "charges_of_unlike_sites_e": {"Pd1": -0.48, "Pd2": -0.41}, "mean_basin_volumes_Å3": {"La": 20.8, "Pd": 17.8, "B": 7.3}}, "ground_state": {"method": "r²SCAN", "program": "our DFT code", "energy_above_hull_meV_per_atom": 0, "magnetic_order": "none"}, "run_times": {"this_property": ["Our DFT code, r²SCAN single point with Bader charges (12 atoms, 567 k-points): 29 s on 4 vCPUs (AMD EPYC)."]}}